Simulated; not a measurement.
{"series": "Capture at the levels of v_Hf in monoclinic HfO₂", "what_changes": "the charge", "about": "These values are gathered from the members' own records, and the series may have further members that aren't given here. A pair of members is compared in the methods that have both. The methods disagree on it if two put it in opposite orders, each by more than any stated margin, and it's otherwise too close to tell if one is within that margin. Signs are counted likewise. A percentage is null where the mean size is within the margin. Agreement between methods doesn't show that they're right.", "quantities": [{"quantity": "the level above the valence band, in eV", "methods_and_checks": ["DFT, in supercells of 120 to 224 sites, with the screened hybrid HSE06, r²SCAN with 1/ε∞ of exact exchange (DD-r²SCAN), the middle-range hybrid HISS and plain r²SCAN. Each has its own band edges and its own curves, along the line between the two charges' minima. A small v is a vacancy. HSE06's levels passed their lab check, missing 55 measured ones, mostly in Si, Ge and GaN, by 0.13 eV on average (10% of the gap), while HISS's and r²SCAN's failed it. HSE06's differences within a host missed by 0.14 eV, nearly their own mean size, its only three in oxides were about 0.4 eV too shallow, and no gate oxide or silicon nitride was checked."], "members": [{"member": "(+1/0)", "note": "Its own record has further notes.", "HSE06": 0.77, "DD-r²SCAN": 1.23, "HISS": 1.26, "r²SCAN": 0.11}, {"member": "(0/-1)", "note": "Its own record has further notes.", "HSE06": 1.99, "DD-r²SCAN": 2.26, "HISS": 2.51, "r²SCAN": 1.12}, {"member": "(-3/-4)", "note": "-3 is never the stable charge. Its own record has further notes.", "HSE06": 1.91, "DD-r²SCAN": 2.42, "HISS": 2.52, "r²SCAN": 1.17}], "agreement": {"margin": 0.03, "all methods": {"on_each_member's_sign": {"disagree": 0}, "on_each_pair's_order": {"agree": 2}}, "DD-r²SCAN against HSE06": {"on_each_member's_sign": {"disagree": 0}, "on_each_pair's_order": {"agree": 2}, "mean_difference": 0.413, "mean_absolute_difference_as_percent_of_the_mean_size": 26.6, "mean_absolute_difference_in_changes_between_members_as_percent_of_their_mean_size": 19.7}, "HISS against HSE06": {"on_each_member's_sign": {"disagree": 0}, "on_each_pair's_order": {"agree": 2, "disagree": 0}, "mean_difference": 0.54, "mean_absolute_difference_as_percent_of_the_mean_size": 34.7, "mean_absolute_difference_in_changes_between_members_as_percent_of_their_mean_size": 9.8}, "r²SCAN against HSE06": {"on_each_member's_sign": {"disagree": 0}, "on_each_pair's_order": {"agree": 2}, "mean_difference": -0.757, "mean_absolute_difference_as_percent_of_the_mean_size": 48.6, "mean_absolute_difference_in_changes_between_members_as_percent_of_their_mean_size": 17.2}}}, {"quantity": "the mean of the two charges' relaxation energies, in eV", "methods_and_checks": ["DFT, in supercells of 120 to 224 sites, with the screened hybrid HSE06, r²SCAN with 1/ε∞ of exact exchange (DD-r²SCAN), the middle-range hybrid HISS and plain r²SCAN. Each has its own band edges and its own curves, along the line between the two charges' minima. A small v is a vacancy. These missed their lab check: 20 in HSE06, mostly in GaN, were too large by 0.17 eV on average (53% of their mean), as an offset and not a factor, though changes within a host were good to 28%."], "members": [{"member": "(+1/0)", "note": "Its own record has further notes. HSE06's and r²SCAN's rest on an extended curve.", "HSE06": 1.31, "DD-r²SCAN": 1.35, "HISS": 1.48}, {"member": "(0/-1)", "note": "Its own record has further notes.", "HSE06": 3.16, "DD-r²SCAN": 3.35, "HISS": 3.63, "r²SCAN": 2.56}, {"member": "(-3/-4)", "note": "-3 is never the stable charge. Its own record has further notes. r²SCAN's rests on an extended curve.", "HSE06": 1.46, "DD-r²SCAN": 1.56, "HISS": 1.67, "r²SCAN": 1.16}]}, {"quantity": "the classical barrier to capturing an electron, in eV, where the level is in the gap and the curves give one under 2.5", "methods_and_checks": ["DFT, in supercells of 120 to 224 sites, with the screened hybrid HSE06, r²SCAN with 1/ε∞ of exact exchange (DD-r²SCAN), the middle-range hybrid HISS and plain r²SCAN. Each has its own band edges and its own curves, along the line between the two charges' minima. A small v is a vacancy. These missed their lab check: half of 16 in HSE06 were 0.12 to 2.3 eV where the measured activation energy is under 0.09, so a high one doesn't show that the real capture is slow."], "members": [{"member": "(+1/0)", "note": "Its own record has further notes."}, {"member": "(0/-1)", "note": "Its own record has further notes. HSE06's, DD-r²SCAN's, HISS's and r²SCAN's rest on an extended curve.", "HSE06": 0.04, "DD-r²SCAN": 0.0, "HISS": 0.07, "r²SCAN": 0.01}, {"member": "(-3/-4)", "note": "-3 is never the stable charge. Its own record has further notes."}]}, {"quantity": "the classical barrier to capturing a hole, in eV, where the level is in the gap and the curves give one under 2.5", "methods_and_checks": ["DFT, in supercells of 120 to 224 sites, with the screened hybrid HSE06, r²SCAN with 1/ε∞ of exact exchange (DD-r²SCAN), the middle-range hybrid HISS and plain r²SCAN. Each has its own band edges and its own curves, along the line between the two charges' minima. A small v is a vacancy. These missed their lab check: half of 16 in HSE06 were 0.12 to 2.3 eV where the measured activation energy is under 0.09, so a high one doesn't show that the real capture is slow."], "members": [{"member": "(+1/0)", "note": "Its own record has further notes. HSE06's, DD-r²SCAN's and r²SCAN's rest on an extended curve.", "HSE06": 0.03, "DD-r²SCAN": 0.0, "HISS": 0.0}, {"member": "(0/-1)", "note": "Its own record has further notes.", "HSE06": 0.06, "DD-r²SCAN": 0.03, "HISS": 0.06}, {"member": "(-3/-4)", "note": "-3 is never the stable charge. Its own record has further notes. HSE06's, HISS's and r²SCAN's rest on an extended curve.", "HSE06": 0.06, "r²SCAN": 0.04}]}]}